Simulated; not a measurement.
{"formula": "ScIr", "space_group": "Pm-3m", "property": "relaxed structure and ground state", "method": {"name": "AM05", "program": "VASP 6.6.1", "in_general": "The crystal is relaxed with density functional theory in VASP, a plane-wave PAW code, using AM05, a GGA functional, with spin. DFT starts from a learned potential's guess (PET-MAD or PET-OMat) where that lies near the starting structure, and from the starting structure too where the guess goes far. A few collinear magnetic orders are tried wherever a moment survives, and the relaxation keeps the starting symmetry unless such an order lowers it. All this is at 0 K, for perfectly ordered crystals, without zero-point energy, spin–orbit coupling, a Hubbard U or long-range dispersion forces. VASP gives the energies, forces and stresses, and our own optimiser moves the atoms and the cell, with the stress corrected for the finite cutoff."}, "structure": {"cell": {"a": 3.185}, "sites": [["Sc", "1a", 0, 0, 0], ["Ir", "1b", 0.5, 0.5, 0.5]], "relaxed_in": "AM05", "starting_structure": "a measured one from the Crystallography Open Database", "before_relaxation": {"space_group": "Pm-3m", "cell": {"a": 3.206}, "sites": [["Sc", "1a", 0, 0, 0], ["Ir", "1b", 0.5, 0.5, 0.5]]}}, "values": {"volume_Å3_per_atom": 16.16, "density_g_per_cm3": 12.19, "formation_energy_eV_per_atom": -0.963, "band_gap_eV": 0.0, "magnetic_order": "none"}, "measured": ["Measured at an unlisted temperature: a = 3.206 Å (Transactions of the Metallurgical Society of AIME 224, 1082, 1962; COD 1537629). The relaxed volume is 1.9% smaller."], "notes_on_the_results": {"notes": ["Relaxed ScIr: space group Pm-3m, 2 atoms in the primitive cell, 16.16 Å³ per atom, 12.19 g/cm³", "Neighbours: Sc has 8 Ir at 2.76 Å and 6 Sc at 3.19 Å. Ir has 8 Sc at 2.76 Å and 6 Ir at 3.19 Å.", "Formation energy: −0.963 eV per atom, from hcp Sc (space group P6_3/mmc) and fcc Ir (space group Fm-3m).", "Magnetism: no moments. No lower state came from starting with parallel spins.", "Band gap (AM05): none, as the valence and conduction bands overlap, by at least 0.62 eV. The density of states at the Fermi level, averaged over about 0.1 eV, is 0.22 per eV per atom."]}, "run_times": {"this_calculation": ["VASP, AM05 single point, 3 runs (2 atoms, light settings): from 9 s (1,372 k-points) to 18 s (128 k-points, spin-polarised) on 16 vCPUs (AMD EPYC), summing to 43 s.", "The learned potential PET-OMat, finite-difference Hessian to precondition DFT's relaxation, 2 runs (2 atoms): 4 s each on 4 vCPUs (AMD EPYC).", "VASP, AM05 relaxation, 2 runs (2 atoms, 3 steps): 37 s (3,456 k-points) and 39 s (1,372 k-points) on 16 vCPUs (AMD EPYC).", "VASP, AM05 single point with band energies (2 atoms, 1,372 k-points, bands at 521 k-points): 25 s on 16 vCPUs (Intel Xeon).", "Together these used 39 vCPU-minutes."]}}